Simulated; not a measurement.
{"series": "Knocking atoms off bare Cu(100), then modified (added Cl: 12 in the cell, or 11.8 per nm²), along the normal", "what_changes": "the kicked atoms", "about": "These values are gathered from the members' own records, and the series may have further members that aren't given here. A pair of members is compared in the methods that have both. The methods disagree on it if two put it in opposite orders, each by more than any stated margin, and it's otherwise too close to tell if one is within that margin. Signs are counted likewise. A percentage is null where the mean size is within the margin. Agreement between methods doesn't show that they're right.", "quantities": [{"quantity": "the frozen removal energy, in eV", "methods_and_checks": ["In VASP, on few k-points. The energy to take the kicked atoms far away with every atom frozen, theirs and the slab's, as single points on the r²SCAN structure. The slab and the free atoms are each neutral, and each the lowest that a few starting spins led to. The other methods start from r²SCAN's electronic states, and only rVV10 has long-range dispersion. Nothing relaxes, so it's more than a desorption energy. It can't be measured."], "members": [{"member": "Cl from atom 90, with 2 bonds to Cu", "r²SCAN": 4.82, "r²SCAN+rVV10": 4.97, "PBEsol": 5.08, "RPBE": 4.3}, {"member": "Cu from atom 74, with 5 bonds to Cl and Cu", "r²SCAN": 4.97, "r²SCAN+rVV10": 5.16, "PBEsol": 5.07, "RPBE": 3.8}, {"member": "CuCl from atom 74, with 5 bonds to Cl and Cu", "r²SCAN": 3.91, "r²SCAN+rVV10": 4.21, "PBEsol": 4.03, "RPBE": 2.64}], "agreement": {"margin": 0.1, "all methods": {"on_each_member's_sign": {"agree": 3, "disagree": 0}, "on_each_pair's_order": {"agree": 2, "disagree": 1}}, "r²SCAN+rVV10 against r²SCAN": {"on_each_member's_sign": {"agree": 3, "disagree": 0}, "on_each_pair's_order": {"agree": 3, "disagree": 0}, "mean_difference": 0.213, "mean_absolute_difference_as_percent_of_the_mean_size": 4.7, "mean_absolute_difference_in_changes_between_members_as_percent_of_their_mean_size": 14.2}, "PBEsol against r²SCAN": {"on_each_member's_sign": {"agree": 3, "disagree": 0}, "on_each_pair's_order": {"agree": 2, "disagree": 0, "too_close_to_tell": 1}, "mean_difference": 0.16, "mean_absolute_difference_as_percent_of_the_mean_size": 3.5, "mean_absolute_difference_in_changes_between_members_as_percent_of_their_mean_size": 15.1}, "RPBE against r²SCAN": {"on_each_member's_sign": {"agree": 3, "disagree": 0}, "on_each_pair's_order": {"agree": 2, "disagree": 1}, "mean_difference": -0.987, "mean_absolute_difference_as_percent_of_the_mean_size": 21.6, "mean_absolute_difference_in_changes_between_members_as_percent_of_their_mean_size": 70.8}}}]}